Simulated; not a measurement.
{"formula": "Co3Sb4O6F6", "space_group": "R3", "property": "dielectric response", "method": {"name": "r²SCAN+U (U = 2.3 eV on Co) finite displacements for the vibrations and the Born charges, by forces and Berry phases, and HSE06 perturbation theory for the electronic permittivity, at 0 K, in its magnetic order", "program": "dft", "known_error": "In our tests of this method on magnetic insulators in which HSE06 gave a value, most of them with a U, the electronic permittivity was typically 5% from the measured one (12 crystals, whose mean errors reached 10%), and the static one typically 7% (15, many measured at room temperature, whose mean errors reached 21%)."}, "notes": ["Perturbation theory here doesn't take r²SCAN with spin, so the electronic permittivity is HSE06's, on the same structure.", "The indices and the reflectance, at normal incidence, hold well below the gap and above the vibrations, and the polarisability is by Clausius and Mossotti's relation. A single permittivity is a mean over directions, and the single index and the reflectance follow from the mean electronic permittivity. The principal indices are listed lowest first, and the birefringence is their spread.", "Tensors have x along a and y in the plane of a and b, and a Born tensor is that of the atom at its site's listed position, with a row for each direction of the field. An element's sites are numbered in the structure's order.", "The listed frequencies are harmonic, at Γ and transverse, with each degenerate set given once. Stability away from Γ wasn't calculated.", "The static permittivity is for a cell that keeps its shape, so it leaves out any part from a piezoelectric strain.", "The values leave out spin–orbit coupling.", "The remaining notes are on the crystal's structure and ground state.", "In our tests on oxides, the gap in r²SCAN with a U missed measured ones by 0.5 eV on average, and was about as often too wide as too narrow.", "r²SCAN+U can choose the wrong magnetic order, or give one to a crystal that really has none.", "With a U, an order of the d orbitals can distort a crystal far more than it really does."], "structure": {"cell": {"a": 11.527, "c": 7.123}, "sites": [["Co", "9b", 0.0004, 0.5031, 0], ["Sb", "3a", 0, 0, 0.3226], ["Sb", "9b", 0.0954, 0.2143, 0.8965], ["O", "9b", 0.0667, 0.1656, 0.1686], ["O", "9b", 0.1666, 0.0928, 0.8364], ["F", "9b", 0.0161, 0.2552, 0.533], ["F", "9b", 0.0934, 0.6853, 0.1306]], "relaxed_in": "r²SCAN+U (U = 2.3 eV on Co)", "starting_structure": "a measured one from the Crystallography Open Database"}, "values": {"static_permittivity": 11.3, "electronic_permittivity": 3.41, "ionic_permittivity": 7.9, "refractive_index": 1.85, "principal_refractive_indices": [1.847, 1.847, 1.848], "birefringence": 0.001, "reflectance_below_the_gap": 0.089, "electronic_polarisability_Å3_per_formula_unit": 29.1, "static_permittivity_tensor": [[11.7, 0, 0], [0, 11.7, 0], [0, 0, 10.6]], "electronic_permittivity_tensor": [[3.41, 0, 0], [0, 3.41, 0], [0, 0, 3.41]], "born_charges_e": [{"site": "Co", "mean": 2.38, "tensor": [[2.42, 0.13, -0.25], [0.21, 2.35, -0.15], [-0.21, -0.2, 2.38]]}, {"site": "Sb1", "mean": 3.25, "tensor": [[3.46, 0.06, 0], [-0.06, 3.46, 0], [0, 0, 2.81]]}, {"site": "Sb2", "mean": 3.31, "tensor": [[3.45, -0.07, 0.19], [-0.06, 3.01, 0.18], [0.15, 0.16, 3.45]]}, {"site": "O1", "mean": -1.94, "tensor": [[-0.92, 0.06, -0.1], [0.07, -2.22, 0.65], [-0.03, 0.63, -2.67]]}, {"site": "O2", "mean": -1.93, "tensor": [[-2.06, 0.89, 0.39], [0.79, -2.57, 0.21], [0.39, 0.19, -1.16]]}, {"site": "F1", "mean": -1.49, "tensor": [[-1.42, -0.22, 0.17], [-0.06, -1.45, 0.31], [0.17, 0.09, -1.61]]}, {"site": "F2", "mean": -1.41, "tensor": [[-1.18, 0.19, -0.06], [0.05, -1.72, -0.2], [0.15, -0.29, -1.33]]}], "infrared_active_frequencies_cm-1": [30, 63, 102, 105, 109, 124, 136, 143, 156, 158, 166, 171, 176, 179, 186, 198, 198, 248, 251, 257, 270, 271, 292, 301, 307, 335, 391, 395, 480, 482, 506, 551, 577, 582, 712, 716], "permittivity_that_each_adds": [0.04, 0.0, 2.51, 0.04, 0.98, 0.03, 0.01, 0.42, 0.03, 0.17, 0.54, 0.12, 0.39, 0.0, 0.07, 0.01, 0.0, 0.04, 0.01, 0.32, 0.28, 0.26, 0.01, 0.3, 0.06, 0.02, 0.26, 0.14, 0.14, 0.24, 0.01, 0.0, 0.0, 0.0, 0.29, 0.14], "other_optical_frequencies_cm-1": [], "highest_polar_longitudinal_frequency_cm-1": 769}, "ground_state": {"method": "r²SCAN+U", "program": "dft", "energy_above_hull_meV_per_atom": 0, "magnetic_order": "antiferromagnetic"}, "notes_on_the_results": {"notes": ["Of the 7.90 that the ions add to the mean permittivity, 2.51 comes from the vibration at 102 cm⁻¹ (kinetic energy 40% F, 34% Sb and 25% Co) and 0.98 from that at 109 cm⁻¹ (46% F, 31% Sb and 21% Co). The polar vibrations' mean frequency, weighted by what each adds and taken over inverse squares, is 137 cm⁻¹. That leaves out those under 102 cm⁻¹, which together add only 0.04.", "The lowest optical vibration's kinetic energy is 50% F, 37% Sb and 12% O, and the highest one's 93% O.", "For comparison, the crystal was relaxed again and calculated wholly in PBEsol, with a U of 3.32 eV on Co. Its volume there is 2.1% smaller. That gives a mean electronic permittivity of 4.07 and a static one of 14.1, with the lowest vibration at 19 cm⁻¹. That relaxation, and any run in PBEsol with phonons or Berry phases, count in this record's times, but not in its values.", "The remaining notes are on the crystal's structure and ground state.", "The crystal's relaxation began in space group I-43m with 19 atoms in the primitive cell, and didn't keep that symmetry."]}, "run_times": {"this_property": ["r²SCAN+U finite-difference Γ-point phonons with their ground state (38 atoms, 32 k-points, spin-polarised): 3.4 h on 16 vCPUs (AMD EPYC).", "r²SCAN+U single point with Berry-phase polarisation, 39 runs (38 atoms, 4×4×4 k-mesh, spin-polarised): 3.4 to 9.2 min each on 16 vCPUs (AMD EPYC), summing to 5.0 h.", "HSE06 single point (38 atoms, 3×3×3 k-mesh, spin-polarised): 20 min on 16 vCPUs (AMD EPYC).", "HSE06 DFPT permittivity and Born charges with their ground state (38 atoms, 3×3×3 k-mesh, spin-polarised): 6.0 h on 32 vCPUs (AMD EPYC).", "PBEsol+U single point, 2 runs (38 atoms, 3×3×3 k-mesh, spin-polarised): 31 to 81 s each on 4 vCPUs (AMD EPYC).", "PBEsol+U single point (38 atoms, 81 k-points, spin-polarised): 32 s on 16 vCPUs (AMD EPYC).", "PBEsol+U search for the lowest filling of the orbitals (38 atoms, 4 k-points, spin-polarised, light settings): 4.8 min on 4 vCPUs (AMD EPYC).", "PBEsol+U relaxation (38 atoms, 3×3×3 k-mesh, spin-polarised, 6 steps): 31 s on 16 vCPUs (AMD EPYC).", "PBEsol+U single point with band energies, 2 runs (38 atoms, 81 k-points, spin-polarised): 55 s (bands at 22 k-points) and 61 s (bands at 35 k-points) on 16 vCPUs (AMD EPYC).", "PBEsol+U DFPT Γ-point phonons, permittivity and Born charges with their ground state (38 atoms, 32 k-points, 32-point k-mesh for the field's response in a reduced basis, spin-polarised): 2.5 h on 32 vCPUs (AMD EPYC).", "Together these used 411 vCPU-hours."]}}